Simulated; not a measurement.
{"formula": "IrH2F6", "space_group": "P2_1/c", "property": "effective masses", "method": {"name": "r²SCAN+rVV10 without spin–orbit coupling or phonons, as the bare bands' conductivity masses, averaged over each edge's carriers at 300 K", "program": "The DFT code and BoltzTraP2 26.3.1"}, "notes": ["A carrier's mass is the harmonic mean over directions.", "The distance to the next band is the least at one k-point, among the states within 0.1 eV of the edge.", "Spin–orbit coupling on its heavy atoms can change the masses markedly.", "The moments are held in their order, which a real crystal may have lost at 300 K. Another order, even of nearly the same energy, can halve or double a heavy mass.", "Values are capped at 50 mₑ. A heavier mass is only rough, and the interpolation's noise can make it far too light.", "Coordinates of k are in the reciprocal axes of the conventional cell.", "The remaining notes are on the crystal's structure and ground state.", "Without a U, the gap in r²SCAN+rVV10 of a compound with moments on an open d shell can be several times too narrow.", "The magnetic orders were compared without spin–orbit coupling, which is strong on Ir, and can change which is lowest.", "r²SCAN+rVV10 can choose the wrong magnetic order, or give one to a crystal that really has none."], "caution": "Some of these results are doubtful; see the notes after them.", "structure": {"cell": {"a": 4.502, "b": 4.922, "c": 9.52, "beta": 114.36}, "sites": [["Ir", "2a", 0, 0, 0], ["H", "4e", 0.4406, 0.247, 0.9087], ["F", "4e", 0.0463, 0.6798, 0.3346], ["F", "4e", 0.2713, 0.2045, 0.4817], ["F", "4e", 0.4016, 0.6947, 0.6448]], "relaxed_in": "r²SCAN+rVV10", "starting_structure": "a calculated one from the Alexandria database"}, "values": {"electron_mass_mₑ": "over 50", "electron_masses_by_direction_mₑ": {"along a": 39, "along b": "over 50", "normal to the ab plane": "over 50"}, "electron_density_of_states_mass_mₑ": 33, "effective_density_of_conduction_states_at_300_K_per_cm3": 4.8e+21, "conduction_bottom_at": "zone-boundary point k = (0.5, 0, −0.5)", "distance_to_the_next_conduction_band_of_its_spin_eV": 1.61, "hole_mass_mₑ": "over 50", "hole_masses_by_direction_mₑ": {"at 14° from a": "over 50", "along b": "over 50", "at 14° from the normal to the ab plane": "over 50"}, "hole_density_of_states_mass_mₑ": 32, "effective_density_of_valence_states_at_300_K_per_cm3": 4.5e+21, "valence_top_at": "zone-boundary point k = (0, 0.5, 0.5)", "distance_to_the_next_valence_band_of_its_spin_eV": 0.25}, "ground_state": {"method": "r²SCAN+rVV10", "program": "dft", "energy_above_hull_meV_per_atom": 30, "magnetic_order": "antiferromagnetic", "kind_of_order_is_decided_in_this_method": false}, "notes_on_the_results": {"notes": ["Electrons, whose edge lies at the zone-boundary point k = (0.5, 0, −0.5): 38.9 mₑ along a, 130 along b and 2200 normal to the ab plane, with a harmonic mean of 89. Their density-of-states mass, with all bands and valleys, is 33.1 mₑ. At the edge's own wavevector, the next band of its spin lies 1.81 eV higher. Among the states within 0.1 eV of the edge, that vertical distance falls to about 1.61 eV.", "Holes, whose edge lies at the zone-boundary point k = (0, 0.5, 0.5): 85 mₑ at 14° from a, 100 along b and 200 at 14° from the normal to the ab plane, with a harmonic mean of 110. Their density-of-states mass, with all bands and valleys, is 31.9 mₑ. At the edge's own wavevector, the next band of its spin lies 0.26 eV lower. Among the states within 0.1 eV of the edge, that vertical distance falls to about 0.25 eV.", "HSE06 puts the conduction bottom at zone-boundary point k = (0.5, 0, 0), so the electrons' masses may differ from these.", "HSE06 puts the valence top at zone-boundary point k = (0.5, 0, 0), so the holes' masses may differ from these.", "The gap of these bands, 0.68 eV, is well under HSE06's, 2.26, so their edges may be other states than the real ones, or have other shapes.", "The remaining notes are on the crystal's structure and ground state.", "The magnetic order is undecided, since the lowest states are too close to rank with confidence.", "The gap depends on the order: in r²SCAN+rVV10 and on the same k-points, another state, with a net moment of 1.0 μB per formula unit, has a gap that is 0.15 eV narrower."], "on_the_method": {"known_error": "We have no test on magnets or on bands as narrow as its electrons' and holes', whose masses depend strongly on the functional, and whose real carriers often hop as small polarons."}}, "run_times": {"this_property": ["r²SCAN+rVV10 single point with band energies, 5 runs (18 atoms, 192 k-points, spin-polarised): from 22 s (bands at 320 k-points) to 53 s (bands at 141 k-points) on 16 vCPUs, summing to 3.2 min.", "BoltzTraP2, band interpolation and Boltzmann transport (18 atoms, 6 bands, 141 irreducible k-points): 7 s on 4 vCPUs (AMD EPYC).", "Together these used 52 vCPU-minutes."]}}